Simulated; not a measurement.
{"property": "core-level binding energies and their shifts (XPS)", "surface": "α-cristobalite SiO₂(101) with 4.9 single silanols per nm²", "species": "Al(iPr)3 (triisopropylaluminium), adsorbed whole. Its Al is bonded to 1 O of the surface.", "structure_from": "r²SCAN+rVV10 in our DFT code relaxed it, after a search with a learned potential. It's the lowest structure found in which the adsorbate stays whole, and its reactions, which may lead lower, weren't searched for. In that functional it lies at -1.45 eV from the clean slab and the free adsorbate.", "series": ["Core levels after adsorption of compounds of Al on α-cristobalite SiO₂(101) with 4.9 single silanols per nm², changing the ligands", "Core levels after adsorption of Al(iPr)3 on the metals, nitrides and oxides that meet in selective deposition, changing the surface"], "slab": "The slab was cut from the bulk crystal, with two sheets of tetrahedra. Its lowest layers are held at the bulk's places, and their cut bonds are capped with H. Its top was annealed with the learned potential PET-MAD-S 1.6, and r²SCAN+rVV10 then chose among several forms. Here its cell has 64 O, 32 Si, 37 H, Al and 9 C in all, on 1.63 nm², which makes 0.61 of the added species per nm².", "definition": "A binding energy is the energy that takes one electron out of that atom's core shell, with the other electrons relaxed and the nuclei held, as in the main line of an X-ray photoelectron spectrum (XPS). It counts from the clean face's vacuum level, with the substrate's own lines held where they are on the clean face, as spectra are aligned in practice. A measured spectrum counts from the sample's Fermi level, and so lies several eV lower, so it's the distances between the lines here, the substrate's included, that compare with one. A shift is this line less the other, so that a positive one is a higher binding energy. Its initial-state part is the change in the depth of the shell's Kohn–Sham level without a hole, and its final-state part is the rest, which is negative where the hole is better screened. Satellites, multiplets and vibrations are left out.", "method": "Plane-wave PAW DFT in VASP 6.6.1, in r²SCAN, HSE06 and PBEsol, all on that one structure, with a cutoff of 450 eV, real-space projectors, Gaussian smearing of 0.05 eV, the Γ point, and the Coulomb kernel cut off across the vacuum. The PAW files are O, Si_GW, H, Al_GW and C. Each energy is the difference of two self-consistent total energies, with and without the hole (ΔSCF). The hole is spherical and has no spin, and the rest of the core is frozen. The runs have no spin. The electron leaves the slab. Our own classical correction turns the thin slab, with a hole in every cell, into a thick solid with one hole. It treats the hole as a charge in a layered dielectric (after Komsa and Pasquarello, Phys. Rev. Lett. 110, 095505, 2013), whose permittivity is the slab's own answer to a field in r²SCAN. With a hole the bands' fillings are held, with few or no empty bands, so VASP's warnings of too few bands and of their order are expected. The energy is minimised until a step gains under 3 meV, or for at most 16 steps (twice, if those still gain over 30), in PBEsol from the ground state's orbitals, and then in each other functional from the last one's. That aims at the state which grows out of the ground state, though where the hole pulls an empty level down, electrons can drift into it. Charges are Bader's, from critic2, and count the hole's own. They're only a rough guide to a shift, since a hole makes its atom's basin swell, and the border between two atoms of one element moves easily. So a species' gain of Bader electrons overstates what the hole draws from the slab, most of all where its atom is bonded to the surface. A bond here is a distance within about 0.4 Å of the sum of two covalent radii.", "scale": "The calculation gives only differences, so each functional is made to match one measured line of each element, which no shift depends on: Al 2p3/2 at 72.7 eV from the Fermi level in aluminium (as given by Preobrajenski et al., 2021), with HSE06 made to match r²SCAN on AlCl3 gas instead; C 1s at 290.84 eV in CH4 gas (as given by Wang and Chong, 2025); O 1s at 539.9 eV in H2O gas (as given by Ozaki et al., 2016); Si 2p3/2 at 107.1 eV in SiH4 gas (our estimate from the 107.3 eV that Ozaki et al., 2016 give for Si 2p, which we take for the doublet's centre). ", "known_errors": "Our lab check was on OH, water and small molecules on oxides, half of them on TiO₂. r²SCAN missed 14 measured shifts between two lines of one element in one sample by 0.30 eV on average, or 11% of their mean size (HSE06 by 0.31 eV and PBEsol by 0.29 eV), and by 1.1 at most, and had the right sign in 14 of the 14 of 0.2 eV or more. It missed 4 distances between lines of unlike elements by 0.34 eV on average, or 0.16% (HSE06 by 0.26 eV and PBEsol by 0.53 eV), and by 0.5 at most. That met our own marks. It had no case like this one, with such a species on this sort of substrate, so these values' errors may be larger. The scale of Al is set in a metallic crystal, and carries over to other materials less well. On such scales r²SCAN's binding energies of gases were off from measurements by -0.1 to +0.1 eV for Sn, -1.2 to -0.3 eV for Ti, -1.1 to -0.3 eV for Cr, +0.3 to +0.4 eV for Fe and +0.2 to +0.9 eV for Co (at most 0.3%), and no other element was tested. A distance between such a line and another element's has that error too, and shifts between like compounds should be surer. On the molecules by which we chose the PAW files, r²SCAN's shifts differed on average from those of all-electron PySCF, whose whole core relaxes, by 0.15 eV for Al (6%; 6 molecules; 0.09 eV in the final-state part alone), 0.05 eV for C (1%; 10 molecules; 0.03 eV in the final-state part alone), 0.03 eV for O (2%; 8 molecules; 0.05 eV in the final-state part alone) and 0.18 eV for Si (7%; 6 molecules; 0.11 eV in the final-state part alone). In tests on a few insulators and semiconductors, a line moved by 0.03 eV on average and 0.16 at most with the holes twice as far apart, at the same coverage (21 holes, in PBEsol); by 0.03 eV on average and 0.10 at most with a thicker slab (9 holes, in PBEsol); by 0.01 eV on average and 0.08 at most with a finer k-mesh (15 holes, in PBEsol); by 0.03 eV on average and 0.13 at most with a cutoff of 600 eV and exact projectors (9 holes, in r²SCAN). Between our thin slabs of one compound, the distance of the substrate's own lines from each other varies by up to about 0.4 eV (0.7 in SrTiO₃). No shift of a surface species from a free molecule was checked against measurements, and such a one also has the error of the face's vacuum level. The lines are for this coverage, and include the field of the species in the other cells. In three PBEsol tests outside metals, a quarter of the coverage moved a line by 0.14 to 0.37 eV, or 14 to 27% of the species' change to the vacuum level. A line also depends on its structure: bonds 0.02 Å shorter moved one molecule's Hf 4f by 0.22 eV.", "substrate": {"about": "Its own lines are of a hole on one atom near the clean slab's middle, which is only 4 Å under its outermost atoms, moved by their initial-state shifts to the mean of that element's atoms there.", "binding_energy_eV": {"Si 2p3/2": {"r²SCAN": 108.64, "HSE06": 108.69, "PBEsol": 108.4}, "O 1s": {"r²SCAN": 537.97, "HSE06": 537.95, "PBEsol": 537.94}}, "electronic_permittivity_in_the_slab's_middle_in_r²SCAN": 2.2, "change_of_the_vacuum_level_from_the_clean_face's_in_r²SCAN_eV": 0.26}, "lines": [{"line": "Al 2p3/2", "atom": "Al1", "which_is": "Al in Al(iPr)3, bonded to 3 C, and to O of the surface", "atoms_like_it_with_itself": 1, "bond_lengths_ang": {"C": [1.99, 1.99, 2.01], "surface O": [2.0]}, "height_over_the_clean_face's_outermost_heavy_atom_ang": 1.8, "binding_energy_eV": {"r²SCAN": 77.35, "HSE06": 77.3, "PBEsol": 77.28}, "shifts": [{"from": "free Al(iPr)3's Al bonded to 3 C", "eV": {"r²SCAN": -1.31, "HSE06": -1.35, "PBEsol": -1.37}, "initial-state_part_in_r²SCAN_eV": -0.65, "final-state_part_in_r²SCAN_eV": -0.66}], "in_r²SCAN": {"bader_charge_without_and_with_the_hole_e": [2.28, 2.3], "species'_gain_of_bader_electrons_with_the_hole": 0.11, "correction_for_the_hole's_images_already_included_eV": 2.26}}, {"line": "C 1s", "atom": "C2", "which_is": "C in Al(iPr)3, bonded to H, 2 C and Al", "atoms_like_it_with_itself": 3, "bond_lengths_ang": {"H": [1.1], "C": [1.53, 1.54], "Al": [1.99]}, "height_over_the_clean_face's_outermost_heavy_atom_ang": 2.9, "binding_energy_eV": {"r²SCAN": 288.46, "HSE06": 288.51, "PBEsol": 288.61}, "shifts": [{"from": "free Al(iPr)3's C bonded to H, 2 C and Al", "eV": {"r²SCAN": -0.85, "HSE06": -0.86, "PBEsol": -0.85}, "initial-state_part_in_r²SCAN_eV": -0.37, "final-state_part_in_r²SCAN_eV": -0.48}], "in_r²SCAN": {"bader_charge_without_and_with_the_hole_e": [-0.56, -1.24], "species'_gain_of_bader_electrons_with_the_hole": 0.06, "range_of_the_like_atoms'_initial-state_shifts_from_this_one_eV": [-0.28, 0.13], "correction_for_the_hole's_images_already_included_eV": 2.32}}, {"line": "C 1s", "atom": "C3", "which_is": "C in Al(iPr)3, bonded to 3 H and C", "atoms_like_it_with_itself": 6, "bond_lengths_ang": {"H": [1.09, 1.09, 1.1], "C": [1.53]}, "height_over_the_clean_face's_outermost_heavy_atom_ang": 1.2, "binding_energy_eV": {"r²SCAN": 289.22, "HSE06": 289.23, "PBEsol": 289.21}, "shifts": [{"from": "free Al(iPr)3's C bonded to 3 H and C (the mean of 6 such atoms, at 290.27 eV in r²SCAN, which lie from 290.17 to 290.38)", "eV": {"r²SCAN": -1.05, "HSE06": -1.05, "PBEsol": -1.08}, "initial-state_part_in_r²SCAN_eV": -0.3, "final-state_part_in_r²SCAN_eV": -0.75}], "in_r²SCAN": {"bader_charge_without_and_with_the_hole_e": [0.01, -1.09], "species'_gain_of_bader_electrons_with_the_hole": 0.05, "range_of_the_like_atoms'_initial-state_shifts_from_this_one_eV": [-0.26, 0.38], "correction_for_the_hole's_images_already_included_eV": 2.2}}, {"line": "O 1s", "atom": "O4", "which_is": "surface O bonded to H and Si, and to Al of the species", "atoms_like_it_with_itself": 1, "bond_lengths_ang": {"H": [0.97], "Si": [1.67], "species Al": [2.0]}, "hydrogen_bonds": ["donated to O, 2.22 Å from the H"], "height_over_the_clean_face's_outermost_heavy_atom_ang": 0.0, "binding_energy_eV": {"r²SCAN": 539.3, "HSE06": 539.26, "PBEsol": 539.17}, "shifts": [{"from": "the substrate's own line", "eV": {"r²SCAN": 1.32, "HSE06": 1.31, "PBEsol": 1.23}, "initial-state_part_in_r²SCAN_eV": 1.18, "final-state_part_in_r²SCAN_eV": 0.14}], "in_r²SCAN": {"bader_charge_without_and_with_the_hole_e": [-1.55, -0.94], "correction_for_the_hole's_images_already_included_eV": 2.12}}], "agreement_of_the_functionals": {"shifts_whose_sign_they_agree_on": 4, "shifts_whose_sign_they_disagree_on": 0, "their_mean_span": "0.05 eV, or 4% of the shifts' mean size"}, "clean_face's_top_atoms'_binding_energies_in_r²SCAN_eV": ["O bonded to H and Si, 0.3 Å deep: 538.52", "O bonded to 2 Si, 1.3 Å deep: 538.13", "O bonded to 2 Si, 1.9 Å deep: 538.04", "O bonded to 2 Si, 2.9 Å deep: 537.98"], "structure": {"about": "In Å, with z along the outward normal. The atoms with lines are numbered, and the rest of the species and the slab's nearest atoms follow.", "cell_ang": [[12.857, 0.0, 0.0], [-2.052, 12.692, 0.0], [0.0, 0.0, 23.0]], "atoms": ["Al1 0.00 0.00 0.00", "C2 -0.61 -1.61 1.01", "C3 -0.79 2.78 -0.64", "O4 -0.08 -0.76 -1.84", "C -1.38 1.45 -0.15", "C -2.12 1.66 1.17", "H -1.54 3.59 -0.67", "H 0.00 3.12 0.04", "H -0.35 2.71 -1.64", "H -2.09 1.06 -0.90", "H -1.43 1.97 1.96", "H -2.89 2.44 1.11", "H -2.61 0.75 1.52", "C -1.92 -2.19 0.47", "C 0.45 -2.71 1.14", "H -2.72 -1.43 0.46", "H -2.28 -3.03 1.08", "H -1.80 -2.58 -0.55", "H -0.82 -1.25 2.03", "H 0.07 -3.59 1.66", "H 1.34 -2.36 1.68", "H 0.81 -3.05 0.16", "C 2.23 0.94 1.59", "C 1.89 0.60 0.14", "C 2.94 -0.36 -0.44", "H 3.25 1.34 1.70", "H 2.18 0.05 2.23", "H 1.55 1.69 2.02", "H 1.96 1.54 -0.44", "H 2.93 -1.33 0.06", "H 3.95 0.05 -0.34", "H 2.77 -0.54 -1.51", "H -0.12 -1.73 -1.89", "Si 0.03 0.03 -3.30", "H -3.37 2.18 -1.26", "H -3.47 -1.43 -1.40", "H 0.94 -4.02 -1.81", "O 0.19 -1.12 -4.42", "O 1.27 1.04 -3.20", "O 0.09 -3.91 -2.26", "O -4.06 2.67 -1.73", "O -1.32 0.85 -3.58", "O -2.47 4.29 -3.16", "O 2.37 -2.28 -3.62", "O -3.72 -0.90 -2.16", "O 0.06 4.43 -3.88", "O 3.80 1.24 -3.88", "O 4.96 -2.15 -3.16", "O 3.34 -3.86 -1.82", "Si 3.69 -3.14 -3.23", "O 5.56 2.27 -2.16", "Si -3.73 3.28 -3.19", "O -3.00 -2.96 -3.69", "Si 1.60 4.79 -3.62", "O 2.42 3.41 -3.71", "Si 1.24 -2.30 -4.76"]}, "run_times": ["the ground state of a slab in VASP, in PBEsol and then r²SCAN and then HSE06, with its answer to a field (143 atoms): 1,383 s on 16 vCPUs (AMD EPYC).", "a core hole of a slab in VASP, in PBEsol and then r²SCAN and then HSE06, 4 runs (143 atoms): 814 to 946 s each on 16 vCPUs (AMD EPYC, Intel Xeon)."]}